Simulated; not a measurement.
{"conductor": "NiAl (CsCl type)", "grain_boundary": "asymmetric 35.4° boundary (1 -4 1)/(-11 -4 5) (Σ27)", "guest": "Al in place of Ni", "series": ["Al in place of Ni at the asymmetric 35.4° boundary (1 -4 1)/(-11 -4 5) (Σ27) of NiAl (CsCl type)", "3.83 guests per nm² at the asymmetric 35.4° boundary (1 -4 1)/(-11 -4 5) (Σ27) of NiAl (CsCl type)"], "method_of_the_energies": "Plane-wave PAW DFT in our DFT code, at 0 K, without vibrations or spin–orbit coupling. The periodic cell has 266 atoms, and two boundaries about 16 Å apart, which an inversion makes alike. r²SCAN relaxed its atoms (to 0.015 eV/Å, on a coarser mesh, and without the program's test for saddles) and its third vector. The energies are single points on a mesh of 20 k-points in the whole zone, in a single layer along the normal, with a Gaussian smearing of 0.15 eV extrapolated to none, and with the search for lower electronic states on. Those in PBEsol and RPBE are on r²SCAN's structures, scaled evenly to each method's own bulk volume. The plane waves fade out smoothly around 480 eV in r²SCAN, 450 eV in PBEsol and 450 eV in RPBE. The segregation energy is the mean cost of moving a guest to the boundary from the perfect crystal, so a negative one favours the boundary. In the perfect crystal the guest is the same antisite, which needn't be the way in which the crystal takes up that excess. That cell is fixed, and has 144 sites and 84 k-points. Any of the host's formula units that are gained or lost count at the bulk's energy. The clean boundary has the same cutoffs and k-points.", "method_of_the_resistance": "Landauer transmission at zero bias between two semi-infinite perfect crystals, from plane-wave PAW DFT in our DFT code, in r²SCAN, PBEsol and LAK (the meta-GGA of Lebeda, Aschebrock and Kümmel), all on one structure. The junction's potential comes from a slab of 402 atoms, with about 15 Å or more of each crystal, k-points that span 38 Å or more, a Gaussian smearing of 0.1 eV and no search for lower electronic states. Each crystal's potential comes from a bulk run of its own. The plane waves fade out smoothly around 480 eV in r²SCAN, 360 eV in PBEsol and 570 eV in LAK. The conductance per area, G, is averaged over the electrons' energies at 300 K, with the atoms at rest, and is summed over 62 inequivalent k-points in r²SCAN, on a fixed mesh of 12×10. With G₁ and G₂ the perfect crystals' ballistic conductances, the specific resistance is 1/G − (1/G₁ + 1/G₂)/2, a formula that takes the arriving electrons' directions to be randomised. 1 fΩ m² is 10⁻¹⁵ Ω m². The junction is one boundary of the periodic cell, cut midway to the next on each side, and not relaxed again. The program's second, refined self-consistent run was left out.", "structure_found_by": "The clean boundary is the lowest that r²SCAN relaxed after a search on learned potentials. Each of its repeats was given 4 guests. 4 independent searches, and one more from their best, made 15,306 trials on the learned NEP89 and PET-MAD-XS, many with annealing, that varied the guests' places and the host's atoms. The learned PET-MAD ranked the best, and another learned potential annealed the lowest again. r²SCAN relaxed 22 candidates, and this is the lowest that ended soundly, as the relaxation's mesh ranked them. No larger repeat was tried, and the search kept the boundary to a layer about 10 Å thick. The host could rebuild, so the added resistance includes any change of the host's own form, and the segregation energy any gain that the clean boundary's search had missed. A guest here is one more Al atom and one Ni atom fewer, on no fixed site.", "tests": "For three lone O and C atoms at such boundaries in Ru and Cu, finer meshes at the boundary changed the segregation energy by at most 0.025 eV (2.5%). A finer sum over k-points, with 15 Å of each crystal in place of 11, changed the added resistance by at most 3% of itself. Thicker grains weren't tested with a guest. Without one, grains about 1.7 times as thick changed the resistance by 7% in MoSi2, by 4% in Cu and by under 2% in seven other conductors. On 15 ordered grain boundaries in 11 conductors, 25 Å of each crystal in the slab changed the resistance by at most 0.5%. As a second code, SIESTA with TBtrans repeated 21 of our smaller general boundaries and faults in PBEsol, on the same structures and by the same formula. Of those, 9 had guests, and all were drawn at random. Our DFT code's whole resistance differed from SIESTA's by a median 0.9%, and by at most 19%.", "lab_check": "We found no usable measurement of what a known amount of an impurity adds to a boundary's resistance. On elemental metals' clean boundaries this method missed its lab check, as in earlier studies, since real polycrystals resisted up to several times as much. These energies haven't been compared with measurements.", "geometry": {"chosen": "At random, from the boundaries with unlike planes on the two sides that fit a small periodic cell, are turned by over 15° and lie over 10° from a symmetric one, leaving out those near Σ3 to Σ11. It stands for a general boundary, but isn't a draw from a real film's.", "lower grain": {"plane": "(1 -4 1)", "along_x": "[-1 -1 -3]"}, "upper grain": {"plane": "(-11 -4 5)", "along_x": "[-1 -1 -3]"}, "disorientation_deg": 35.4, "that_smallest_equivalent_rotation's_axis_from_the_boundary's_normal_deg": 18, "sigma": 27, "largest_strain_of_either_grain_in_the_plane_percent": 0.0, "r²SCAN_lattice_constants_A": [2.864, 2.864, 2.864]}, "doubts": ["The added resistance includes any change of the host's own form, which wasn't told apart from the guests' effect."], "guests_per_nm2": 3.83, "Al_atoms_beyond_the_formula's_per_nm2": 7.7, "segregation_energy_eV": {"r²SCAN": -1.43, "PBEsol": -1.45, "RPBE": -1.31}, "resistance": {"r²SCAN": {"specific_resistance_fOhm_m2": 0.928, "conductance_per_fOhm_m2": 0.523, "perfect_crystal's_ballistic_conductance_per_fOhm_m2": {"lower grain": 1.0, "upper grain": 1.03}, "percent_of_channels_reflected": {"lower grain": 47.9, "upper grain": 49.2}, "percent_that_must_reflect_for_want_of_a_channel_at_the_same_wavevector_of_this_cell": {"lower grain": 4.0, "upper grain": 6.0}, "change_in_the_resistance_on_every_other_k_point_percent": -1.2}, "PBEsol": {"specific_resistance_fOhm_m2": 0.881, "conductance_per_fOhm_m2": 0.5372, "perfect_crystal's_ballistic_conductance_per_fOhm_m2": {"lower grain": 1.01, "upper grain": 1.03}, "percent_of_channels_reflected": {"lower grain": 46.6, "upper grain": 48.0}, "percent_that_must_reflect_for_want_of_a_channel_at_the_same_wavevector_of_this_cell": {"lower grain": 4.0, "upper grain": 6.0}, "change_in_the_resistance_on_every_other_k_point_percent": -1.0}, "LAK": {"specific_resistance_fOhm_m2": 0.985, "conductance_per_fOhm_m2": 0.5074, "perfect_crystal's_ballistic_conductance_per_fOhm_m2": {"lower grain": 1.0, "upper grain": 1.03}, "percent_of_channels_reflected": {"lower grain": 49.4, "upper grain": 50.7}, "percent_that_must_reflect_for_want_of_a_channel_at_the_same_wavevector_of_this_cell": {"lower grain": 3.0, "upper grain": 6.0}, "change_in_the_resistance_on_every_other_k_point_percent": -1.0}}, "its_range_across_methods_as_percent_of_their_mean": 11.3, "resistivity_that_one_such_boundary_across_a_line_every_10_nm_would_add_uOhm_cm": {"r²SCAN": 9.28, "PBEsol": 8.81, "LAK": 9.85}, "the_clean_boundary": {"r²SCAN_energy_J_m2": 1.37, "specific_resistance_fOhm_m2": {"r²SCAN": 0.696, "PBEsol": 0.668, "LAK": 0.742}}, "added_resistance": {"fOhm_m2": {"r²SCAN": 0.232, "PBEsol": 0.212, "LAK": 0.243}, "as_percent_of_the_clean": {"r²SCAN": 33.3, "PBEsol": 31.8, "LAK": 32.8}, "agreement": "Every method has the resistance rise.", "fOhm_m2_on_every_other_k_point": {"r²SCAN": 0.225, "PBEsol": 0.204, "LAK": 0.239}}, "the_boundary": {"about": "In r²SCAN, against the perfect crystal with as many atoms, so that the excess volume and the changes in pairs include the change of composition. An atom is disturbed if its dozen or so nearest neighbours lie, as a root mean square, over 0.25 Å from their places on either side, where one of the wrong element counts as missing. A guest's neighbours reach to 1.25 times its shortest bond to another element, allowing for the atoms' sizes.", "the_guest_in_the_bulk": {"sort": "in an atom's place", "neighbours_A": [["Al", 2.6], ["Al", 2.6], ["Al", 2.6], ["Al", 2.6], ["Al", 2.6], ["Al", 2.6], ["Al", 2.6], ["Al", 2.6], ["Ni", 2.8], ["Ni", 2.8], ["Ni", 2.8], ["Ni", 2.8], ["Ni", 2.8], ["Ni", 2.8]], "Voronoi_volume_A3": 12.7}, "host's_atoms_gained_by_each_repeat": -6, "with_the_guests": {"repeat's_area_A2": 104.4, "excess_volume_A3_per_A2": 0.72, "disturbed_atoms_per_nm2": 56.5, "thickness_of_their_layer_A": 9.1, "change_in_pairs_within_2.67_A_per_nm2": {"Al–Al": 5.7, "Al–Ni": -44.1, "Ni–Ni": 8.6}, "shortest_distances_A": {"Al–Al": {"here": 2.56, "in_the_bulk": 2.86}, "Al–Ni": {"here": 2.26, "in_the_bulk": 2.48}, "Ni–Ni": {"here": 2.42, "in_the_bulk": 2.86}}, "roomiest_hole's_distance_to_its_atoms_A": {"here": 2.25, "in_the_bulk": 1.6}}, "clean": {"repeat's_area_A2": 104.4, "excess_volume_A3_per_A2": 0.37, "disturbed_atoms_per_nm2": 46.9, "thickness_of_their_layer_A": 7.2, "change_in_pairs_within_2.67_A_per_nm2": {"Al–Al": 3.8, "Al–Ni": -33.5, "Ni–Ni": 11.5}, "shortest_distances_A": {"Al–Al": {"here": 2.53, "in_the_bulk": 2.86}, "Al–Ni": {"here": 2.3, "in_the_bulk": 2.48}, "Ni–Ni": {"here": 2.3, "in_the_bulk": 2.86}}, "roomiest_hole's_distance_to_its_atoms_A": {"here": 2.04, "in_the_bulk": 1.6}}}, "structure": {"repeat_in_the_plane_A": [[9.498, 0.0, 0.0], [-4.3173, 10.99, 0.0]], "lower_crystal": {"fills_the_heights_below_A": -0.338, "vectors_A": [[1.7269, 3.6633, 0.0], [-7.7711, 3.6633, 0.0], [-2.5904, -1.0176, 0.675]], "atoms_A": [["Ni", 4.749, 4.477, 0.675], ["Al", 2.59, 5.495, 0.0]]}, "atoms_between_A": [["Ni", -0.404, 9.128, -0.041], ["Al", 4.332, 9.128, -0.017], ["Al", 2.59, 5.495, 0.0], ["Ni", -2.159, 5.495, 0.0], ["Al", 0.848, 1.862, 0.017], ["Ni", 5.585, 1.862, 0.041], ["Al", 1.755, 8.108, 0.63], ["Ni", -2.983, 8.104, 0.634], ["Ni", 3.014, 0.841, 0.665], ["Al", -0.001, 4.497, 0.671], ["Al", 7.754, 0.821, 0.684], ["Ni", 4.723, 4.486, 0.723], ["Al", -0.841, 7.1, 1.312], ["Ni", -3.885, 10.786, 1.32], ["Al", 0.852, 10.798, 1.342], ["Ni", 3.884, 7.081, 1.374], ["Ni", 2.134, 3.492, 1.39], ["Al", 6.883, 3.495, 1.4], ["Al", -1.711, 9.765, 1.973], ["Ni", 3.029, 9.724, 1.998], ["Ni", -0.442, 2.49, 2.041], ["Al", 6.049, 6.09, 2.047], ["Ni", 1.312, 6.088, 2.052], ["Al", 4.28, 2.455, 2.083], ["Ni", 0.452, 8.717, 2.594], ["Al", 5.224, 8.706, 2.62], ["Ni", 6.457, 1.462, 2.703], ["Al", 1.719, 1.452, 2.704], ["Ni", -1.266, 5.119, 2.719], ["Al", 3.446, 5.067, 2.754], ["Al", 8.615, 0.435, 3.314], ["Ni", -2.1, 7.695, 3.34], ["Al", 2.577, 7.721, 3.395], ["Ni", 3.839, 0.416, 3.413], ["Al", 0.844, 4.067, 3.427], ["Ni", 5.557, 4.094, 3.47], ["Ni", -3.057, 10.383, 3.952], ["Al", 1.716, 10.346, 3.962], ["Al", 7.76, 3.112, 4.084], ["Al", 0.098, 6.747, 4.09], ["Ni", 4.735, 6.685, 4.098], ["Ni", 2.988, 3.062, 4.209], ["Ni", 3.979, 9.358, 4.552], ["Al", -0.885, 9.363, 4.622], ["Ni", 0.379, 2.033, 4.711], ["Al", 6.905, 5.644, 4.744], ["Al", 5.143, 2.06, 4.75], ["Ni", 2.17, 5.613, 4.752], ["Al", 6.083, 8.405, 5.332], ["Ni", 7.329, 1.064, 5.335], ["Al", 2.51, 0.936, 5.478], ["Ni", -0.328, 4.753, 5.533], ["Al", 4.27, 4.73, 5.664], ["Ni", -1.309, 7.254, 5.912], ["Ni", 4.788, 0.013, 5.926], ["Al", 3.381, 7.326, 6.001], ["Al", 0.001, -0.007, 6.024], ["Ni", 6.397, 3.619, 6.129], ["Al", 1.699, 3.578, 6.224], ["Al", 2.715, 9.932, 6.434], ["Al", 0.389, 8.661, 6.732], ["Ni", 5.806, 6.507, 6.77], ["Al", -0.922, 2.617, 6.774], ["Ni", 3.814, 2.487, 6.853], ["Al", 1.214, 6.098, 7.141], ["Al", -1.652, 5.375, 7.476], ["Al", 5.999, 1.58, 7.484], ["Al", -2.116, 8.341, 7.797], ["Al", 4.722, 8.551, 7.964], ["Al", 3.395, 0.156, 7.975], ["Ni", 2.315, 8.137, 8.063], ["Ni", -3.297, 10.462, 8.08], ["Ni", 3.813, 6.201, 8.149], ["Ni", 1.303, 10.334, 8.189], ["Al", 5.18, 4.164, 8.233], ["Ni", 0.285, 4.074, 8.257], ["Al", 1.542, 1.939, 8.48], ["Al", 3.589, 10.864, 8.855], ["Al", 2.464, 4.58, 9.288], ["Al", 0.107, 8.609, 9.304], ["Al", 5.977, 6.571, 9.312], ["Ni", 3.812, 2.451, 9.572], ["Al", -0.985, 2.489, 9.636], ["Ni", 7.321, 4.594, 9.64], ["Al", 5.114, 0.427, 10.105], ["Ni", 0.312, 0.507, 10.162], ["Al", -2.704, 9.347, 10.181], ["Al", 3.29, 7.208, 10.267], ["Ni", 2.129, 9.37, 10.341], ["Ni", -1.471, 7.253, 10.458], ["Al", -0.032, 5.194, 10.466], ["Ni", 4.591, 5.019, 10.508], ["Ni", 1.214, 3.014, 10.736], ["Al", 5.955, 2.959, 10.769], ["Al", 2.54, 0.882, 11.008], ["Ni", 7.323, 0.849, 11.125], ["Al", 4.289, 9.737, 11.342], ["Ni", -0.503, 9.719, 11.436], ["Ni", 5.532, 7.617, 11.526], ["Al", 0.811, 7.615, 11.593], ["Ni", 2.084, 5.489, 11.723], ["Al", 6.801, 5.535, 11.764], ["Al", 3.367, 3.416, 11.884], ["Ni", 8.126, 3.445, 11.9], ["Ni", 4.693, 1.371, 12.205], ["Al", -0.052, 1.398, 12.265], ["Ni", -3.06, 10.272, 12.426], ["Al", 1.671, 10.233, 12.511], ["Ni", 2.987, 8.101, 12.586], ["Al", -1.828, 8.124, 12.695], ["Al", 4.225, 6.002, 12.829], ["Ni", -0.522, 6.013, 12.831], ["Al", 0.772, 3.919, 13.048], ["Ni", 5.5, 3.907, 13.051], ["Ni", 2.112, 1.839, 13.309], ["Al", 6.835, 1.834, 13.321], ["Ni", 3.833, 10.734, 13.588], ["Al", -0.926, 10.728, 13.59], ["Al", 5.109, 8.609, 13.786], ["Ni", 0.35, 8.608, 13.818], ["Al", 1.654, 6.495, 13.989], ["Ni", 6.373, 6.489, 13.991], ["Ni", 2.92, 4.384, 14.184], ["Al", 7.679, 4.394, 14.189], ["Al", 4.243, 2.291, 14.439], ["Ni", -0.528, 2.317, 14.444], ["Al", 0.804, 0.203, 14.684], ["Ni", 5.551, 0.197, 14.723], ["Al", 2.537, 9.07, 14.906], ["Ni", -2.236, 9.093, 14.92], ["Al", -0.944, 6.963, 15.12], ["Ni", 3.814, 6.966, 15.122], ["Al", 5.096, 4.859, 15.315], ["Ni", 0.347, 4.854, 15.316], ["Al", 1.643, 2.761, 15.552], ["Ni", 6.399, 2.76, 15.552]], "upper_crystal": {"fills_the_heights_above_A": 15.687, "vectors_A": [[-9.498, 0.0, 0.0], [4.3173, -10.99, 0.0], [-3.4538, -2.103, 0.225]], "atoms_A": [["Ni", 3.813, 3.241, 16.7], ["Al", 1.654, 2.766, 15.575]]}}, "run_times": ["search for the boundary's low forms, on the learned potentials NEP89, PET-MAD-XS and PET-MAD, 5 runs: 6,717 to 6,786 s each on 32 vCPUs (AMD EPYC, Intel Xeon).", "anneals by molecular dynamics, and relaxations with a learned potential, and not DFT, 3 runs (266 to 274 atoms): 294 to 324 s each on one shared H100.", "r²SCAN relaxation of a form of the boundary, in our DFT code, 22 runs (266 to 278 atoms): 11 to 28 s each on one H100.", "r²SCAN relaxation of the guest in the perfect crystal, in our DFT code (144 atoms): 10 s on one H100.", "r²SCAN single point of the perfect supercell, in our DFT code, 2 runs (144 atoms): 7 to 46 s each on one H200.", "r²SCAN single point of the guest in the perfect crystal, in our DFT code (144 atoms): 77 s on one H200.", "PBEsol relaxation of the bulk, in our DFT code (2 atoms): 6 s on 16 vCPUs (AMD EPYC).", "PBEsol single point of the guest in the perfect crystal, in our DFT code (144 atoms): 50 s on one H200.", "PBEsol single point of the perfect supercell, in our DFT code (144 atoms): 32 s on one H200.", "RPBE relaxation of the bulk, in our DFT code (2 atoms): 6 s on 16 vCPUs (AMD EPYC).", "RPBE single point of the guest in the perfect crystal, in our DFT code (144 atoms): 59 s on one H200.", "RPBE single point of the perfect supercell, in our DFT code (144 atoms): 28 s on one H100.", "r²SCAN single point of the bicrystal with its guests, in our DFT code (266 atoms): 73 s on one H100.", "r²SCAN single points of the grains' perfect crystals, in our DFT code (2 atoms): 16 s on one H200.", "PBEsol single point of the bicrystal with its guests, in our DFT code (266 atoms): 41 s on one H100.", "PBEsol single points of the grains' perfect crystals, in our DFT code (2 atoms): 19 s on one H200.", "RPBE single point of the bicrystal with its guests, in our DFT code (266 atoms): 43 s on one H100.", "RPBE single points of the grains' perfect crystals, in our DFT code (2 atoms): 12 s on one H200.", "r²SCAN single point of the bicrystal, in our DFT code (278 atoms): 67 s on one H200.", "PBEsol single point of the bicrystal, in our DFT code (278 atoms): 30 s on one H200.", "RPBE single point of the bicrystal, in our DFT code (278 atoms): 32 s on one H200.", "r²SCAN transmission in our DFT code, 2 runs (402 to 408 atoms): 238 to 243 s each on one H100.", "PBEsol transmission in our DFT code, 2 runs (402 to 408 atoms): 161 to 174 s each on one H100.", "LAK transmission in our DFT code, 2 runs (402 to 408 atoms): 323 to 348 s each on one H100."]}